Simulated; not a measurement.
{"formula": "CaSe", "space_group": "Fm-3m", "property": "relaxed structure and ground state", "method": {"name": "r²SCAN", "program": "dft", "in_general": "The crystal is relaxed with density functional theory in a plane-wave PAW code, using r²SCAN, a meta-GGA functional, with spin. DFT starts from a learned potential's guess (PET-MAD or PET-OMat) where that lies near the starting structure, and from the starting structure too where the guess goes far. A few collinear magnetic orders are tried wherever a moment survives, and the relaxation keeps the starting symmetry unless such an order lowers it. All this is at 0 K, for perfectly ordered crystals, without zero-point energy, spin–orbit coupling, a Hubbard U or long-range dispersion forces."}, "values": {"volume_Å3_per_atom": 26.13, "density_g_per_cm3": 3.78, "formation_energy_eV_per_atom": -2.324, "cohesive_energy_eV_per_atom": 4.63, "band_gap_eV": 2.52, "least_direct_gap_eV": 3.46, "magnetic_order": "none"}, "structure": {"cell": {"a": 5.935}, "sites": [["Ca", "4a", 0, 0, 0], ["Se", "4b", 0.5, 0.5, 0.5]], "relaxed_in": "r²SCAN", "starting_structure": "a measured one from the Crystallography Open Database", "before_relaxation": {"space_group": "Fm-3m", "cell": {"a": 5.91}, "sites": [["Ca", "4a", 0, 0, 0], ["Se", "4b", 0.5, 0.5, 0.5]]}}, "measured": ["Measured at an unlisted temperature: a = 5.910 Å (Wyckoff, Crystal Structures, volume 1, 1963; COD 9008607). That cell is probably in the old kX units, and so may be 0.2% too short. The relaxed volume is 1.3% larger."], "notes_on_the_results": {"notes": ["Relaxed CaSe: space group Fm-3m, 2 atoms in the primitive cell, 26.13 Å³ per atom, 3.78 g/cm³", "Neighbours: Ca has 6 Se at 2.97 Å [CaSe₆ octahedron]. Se has 6 Ca at 2.97 Å.", "Formation energy: −2.324 eV per atom, from fcc Ca (space group Fm-3m) and trigonal Se (space group P3_121).", "Magnetism: no moments survive from a start with parallel spins.", "Band gap (r²SCAN): 2.52 eV, indirect, from Γ to X. The least direct gap is 3.46 eV, at X."]}, "run_times": {"this_calculation": ["The learned potential PET-MAD, first guess at the structure, which DFT may not use (2 atoms): 12 s on 4 vCPUs (Intel Xeon).", "r²SCAN single point, 2 runs (2 atoms): 2 s (9×9×9 k-mesh) and 4 s (6×6×6 k-mesh, spin-polarised) on 4 vCPUs.", "r²SCAN relaxation (2 atoms, 6×6×6 k-mesh, 4 steps): 8 s on 4 vCPUs (Intel Xeon).", "r²SCAN single point with band energies, 2 runs (2 atoms, 6×6×6 k-mesh): 1 s (bands at 46 k-points) and 1 s (bands at 6 k-points) on 4 vCPUs (Intel Xeon).", "Together these used 1.9 vCPU-minutes."]}}